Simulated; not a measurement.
{"formula": "Ba2Hg3Pd7O14", "space_group": "C2/m", "property": "magnetic ground state among collinear orders", "method": {"name": "r²SCAN", "program": "dft", "known_error": "On oxides and halides that come out as metals without a U in our tests, it told rightly whether a magnet has a net moment or is an antiferromagnet in 25 of 44, and gave moments to 32 of 38 that have no magnetic order. Its competing phases and elements may have used any of our builds. Put on one zero, their energies agreed within 0.13 meV per atom in nine of ten, but about one magnetic run in fifty ended in another state."}, "notes": ["The moments are spins alone, and a site's is that within a sphere whose radius is about 0.4 of its atom's shortest bond.", "A label such as Pd2 counts that element's sites, in the structure's order.", "The values with spin–orbit coupling rest on a further run, with no atom moved and the spins started along c. All the others leave it out.", "Without a U, r²SCAN can turn an insulating oxide or halide with moments into a metal.", "r²SCAN can give a metal moments that are too large, or that the real one lacks, and can choose the wrong order."], "caution": "Some of these results are doubtful; see the notes after them.", "structure": {"cell": {"a": 10.615, "b": 6.285, "c": 10.943, "beta": 90.62}, "sites": [["Ba", "4i", 0.4935, 0, 0.2058], ["Hg", "2a", 0, 0, 0], ["Hg", "4i", 0.1755, 0, 0.6955], ["Pd", "2c", 0, 0, 0.5], ["Pd", "4e", 0.25, 0.25, 0], ["Pd", "4f", 0.25, 0.25, 0.5], ["Pd", "4i", 0.1687, 0, 0.2786], ["O", "4i", 0.0077, 0, 0.185], ["O", "4i", 0.3128, 0, 0.401], ["O", "4i", 0.3629, 0, 0.9914], ["O", "8j", 0.0924, 0.2152, 0.3962], ["O", "8j", 0.2527, 0.2288, 0.1843]], "relaxed_in": "r²SCAN", "starting_structure": "a measured one from the Crystallography Open Database"}, "values": {"magnetic_order": "ferromagnetic", "kind_of_order_is_decided_in_this_method": true, "net_moment_μB_per_formula_unit": 0.33, "magnetisation_T": 0.01, "site_moments_μB": {"Pd2": 0.07, "O3": 0.07}, "spin_polarisation_at_fermi_level_percent": -66, "with_spin_orbit": {"net_spin_moment_μB_per_formula_unit": 0.26}, "without_it_on_the_same_k_points": {"net_spin_moment_μB_per_formula_unit": 0.26}, "list_of_orders": [{"order": "parallel spins", "energy_meV_per_magnetic_atom": 0}, {"order": "no moments", "energy_meV_per_magnetic_atom": 7.4}]}, "ground_state": {"method": "r²SCAN", "program": "dft", "energy_above_hull_meV_per_atom": 0}, "notes_on_the_results": {"notes": ["By their coarse meshes of k-points, the list's energies can be several meV off.", "The polarisation is averaged over about 0.1 eV, and is negative since it favours the minority spin.", "This is the lowest state found from 13 collinear starts. The list's distances and energies, per magnetic atom, are from rougher runs with fewer k-points, on the structure relaxed from parallel spins. With the full k-points, and relaxed only where that promised a gain, the best other state lies 6.5 meV per magnetic atom higher. The atoms that count as magnetic here are 2/7 of the Pd."]}}